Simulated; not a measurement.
{"formula": "Ta2Si", "space_group": "I4/mcm", "property": "surface energy and work function", "of": {"face": "(1 0 0)", "terminations": ["Si, with Ta at 1.01 Å beneath it as cut", "Ta, with Ta at 1.06 Å beneath it as cut"]}, "method": {"name": "r²SCAN on a slab", "program": "dft", "known_error": "In our r²SCAN tests, work functions were 0.2 eV too low on average and up to 0.7 (37 faces of 16 crystals), and five elements' mean surface energies within 21% of measurement; compounds' are untested."}, "notes": ["The surface stress is rough: in our test on one face of a metal, it went from 0.8 to 1.9 N/m with the mesh and the thickness.", "The cut breaks 32.1 Ta–Ta (2.85 to 3.26 Å) and 25.7 Ta–Si (2.63 Å) bonds per nm², for the two new faces together.", "The slab's two sides differ, so its energy and stress are their means, and any pair of numbers is in the order of the terminations.", "The slab is bare and stoichiometric. A learned potential (PET-OMat) chose its cut and starting positions, from which r²SCAN relaxed it, with its middle held. A reconstruction may have been missed, and no other thickness was tried.", "The values leave out spin–orbit coupling."], "structure": {"cell": {"a": 6.169, "c": 5.048}, "sites": [["Ta", "8h", 0.1636, 0.6636, 0], ["Si", "4a", 0, 0, 0.25]], "relaxed_in": "r²SCAN", "starting_structure": "a calculated one from the Materials Project", "slab": {"atoms": 30, "thickness_A": 15.4, "surface_cell": {"a": 5.05, "b": 6.17, "gamma": 90.0}}}, "values": {"mean_surface_energy_J_per_m2": 3.15, "work_function_eV": [4.55, 3.89], "mean_tensile_surface_stress_averaged_over_directions_N_per_m": 3.0, "outer_atoms_move_out_from_slab_middle_A": [{"Si": -0.02}, {"Ta": -0.18}]}, "ground_state": {"method": "r²SCAN", "program": "dft", "energy_above_hull_meV_per_atom": 0, "magnetic_order": "none"}, "notes_on_the_results": {"notes": ["Another cut of this face gives 3.23 J/m², as the mean of its two sides.", "Another cut of this face gives 3.12 J/m².", "The remaining notes are on the crystal's structure and ground state.", "Spin–orbit coupling takes the ground state's density of states at the Fermi level from 0.47 to 0.37 per eV per atom."]}, "run_times": {"this_property": ["The learned potential PET-OMat, first guess at the structure, which DFT may not use (6 atoms): 16 s on 4 vCPUs (AMD EPYC).", "The learned potential PET-OMat, screening and relaxations of candidate slabs, 4 runs (at most 112 atoms): from 25 s (1 face) to 1.7 min (13 faces) on 16 vCPUs, summing to 3.1 min.", "r²SCAN relaxation in a fixed cell, 5 runs (cell with vacuum): from 1.8 min (24 atoms, 64 k-points, 6 steps) to 9.8 min (60 atoms, 24 k-points, 7 steps) on 16 vCPUs, summing to 20 min.", "r²SCAN single point, 6 runs: from 23 s (24 atoms, 121 k-points, cell with vacuum) to 5.0 min (60 atoms, 55 k-points, cell with vacuum) on 16 vCPUs, summing to 9.7 min.", "r²SCAN single point, 3 runs (6 atoms): from 32 s (1,815 k-points) to 37 s (2,178 k-points) on 4 vCPUs (AMD EPYC), summing to 1.8 min.", "Together these used 9.0 vCPU-hours.", "These runs were for 5 cuts of its faces together."]}}